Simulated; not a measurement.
{"film": "amorphous In–Ga–Zn oxide (In:Ga:Zn = 4:1:1)", "defect": "one added H", "method": "Plane-wave PAW DFT in VASP 6.6.1, with the potentials In_d, Ga_d_GW, Zn, O and H, at 450 eV, in a periodic amorphous cell of about 72 metal atoms, made self-consistent at the one k-point (¼, ¼, ¼). Each run begins with a rough one in PBEsol, which in a charged cell gives a BRMIX warning, as it starts from neutral atoms. Every run is a single point at a structure that r²SCAN relaxed in our DFT code, in a cell that a learned potential had quenched. A defect's structure is a minimum from a search about one site. It needn't be the lowest there, nor its charge the stable one. The cell has one defect for about 100 O, and a uniform background cancels any charge. Its O are matched to the perfect film's by the least movement, which also names any vacant site, and a distance from the defect is from the nearest of that site and its H. r²SCAN and LAK are meta-GGAs, and HSE06 is a screened hybrid. A quadrupole coupling, as NMR sees it, is C_Q = eQV_zz/h, where V_zz is the largest principal value in size of the electric field gradient at the nucleus, with the atoms at rest and no spin. η is that tensor's asymmetry, from 0 to 1, and near 1 the sign of C_Q means little. Q is 2.85783 for ²H, −25.58 for ¹⁷O, 772 for ¹¹⁵In, 107 for ⁷¹Ga and 122 for ⁶⁷Zn, in mb (Pyykkö, Mol. Phys. 116, 1328, 2018), the last good to 8%. The cores are frozen, so their polarisation is left out. The atoms described are any H, any hydroxyl's O, the nearest metal to any H on metal and, where electrons are trapped, the nearby metal or pair of metals whose spheres gain most s electrons in r²SCAN. Beside an H, those must also match the metals that hold the electrons in our DFT code. If that leaves no O or no metal, the most changed one is added, which is that within 4 Å whose 1s level the defect moves most, up or down. In, Ga and Zn count as bonded to O within 2.65, 2.35 and 2.5 Å, and to H within 2.45, 2.2 and 2.25, and H to O within 1.3.", "film's_making": "The film is modelled by 7 cubic, periodic and stoichiometric cells of 174 atoms, with no surface and no hydrogen of their own. A learned potential cooled each from a melt, at 10 K/ps from 1,900 to 700 K, at no pressure. 1 more of this film's cells was dropped for beginning to crystallise. r²SCAN relaxed the cells to zero pressure, though a cube keeps a shear stress of about 1 GPa, and aged them: it put a vacancy (neutral, and +2) or a proton at each O, or a hydride beside each metal atom, relaxed, undid that and relaxed again, and kept any form that was over 0.04 eV lower with no O–O or metal–metal bond. A wider search can still find lower ones. A sputtered or ALD film isn't made so, and its structure may differ.", "known_errors": "Against PySCF's r²SCAN with all electrons in 11 small molecules, the gradients at In, Ga and Zn were on average 10 to 12% too small with the usual potentials, and 2 to 4% with semicore ones, which free the next s and p shells. With either they were about 4% too small at O, and 3% too large at H. In four cells of amorphous InGaZnO₄, semicore potentials raised In's by 10%, Ga's by 9% and Zn's by 4%. No value here is corrected for that. In five defects' cells with the usual potentials, a cutoff of 600 eV or four k-points moved an element's in r²SCAN by under 1% on average. No larger cell was tried, and no second code has repeated a film.", "lab_check": "Against seven measured couplings of Zn, Ga and O in crystalline oxides and hydroxides, r²SCAN's median miss was 20%, which misses our bar of 15%, LAK's 20% and HSE06's 18%. r²SCAN's were 20 to 26% too small at three Ga, 43% at the one Zn, and up to 17% too large at three O. With semicore potentials, which we tried afterwards, its median miss was 18%. We found none at In or H, or in a film.", "series": "Quadrupole couplings: added H atoms in amorphous In–Ga–Zn oxide (In:Ga:Zn = 4:1:1)", "cell": {"name": "cell 1, site 140", "atoms_with_no_defect": "In48 Ga12 Zn12 O102", "side_Å": 13.16, "film's_density_g/cm³": 6.37}, "charge": "−1", "hydrogen_is": "H on metal", "atoms_within_4_Å_of_the_defect_or_described_below,_by_their_numbers_in_this_cell,_xyz_in_Å": "H 174: 0.00 0.00 0.00; In 9: 0.96 -1.56 0.05; Zn 71: -1.03 1.79 0.44; O 131: -2.28 0.96 -0.72; O 125: 0.10 1.62 2.02; In 28: 1.86 1.62 0.87; O 114: -0.52 -2.22 -1.35; O 111: 2.65 -0.26 0.02; O 159: 0.59 2.53 -0.64; Zn 61: -0.56 -0.09 2.71; O 91: 0.53 -1.79 2.12; O 137: -2.20 -0.78 1.92; In 15: -1.99 -0.68 -2.20; O 140: 1.47 0.27 -2.73; Ga 51: 1.02 2.07 -2.42; In 11: -3.66 -0.18 0.55; Zn 66: -1.98 -3.17 -0.32; O 145: -3.29 -1.80 -0.83; O 152: 2.99 0.74 2.43; In 5: 3.45 0.09 -1.92; O 127: 2.17 -3.30 0.34", "about_this_form": ["This form came from a search for H on metal, which usually isn't the lowest at this charge: in r²SCAN a hydroxyl beside a metal–metal bond is often lower."], "nuclei": [{"nucleus": "²H of atom 174", "is": "an H on metal", "neighbours_(and_how_many_O_each_metal_has)": "In at 1.83 Å (4 O), Zn at 2.11 Å (4 O); nearest O at 2.58 and 2.59 Å", "C_Q_MHz": {"r²SCAN": 0.05, "LAK": 0.052, "HSE06": 0.051}, "η": {"r²SCAN": 0.14, "LAK": 0.14, "HSE06": 0.13}}, {"nucleus": "¹⁷O of atom 152", "is": "the most changed O within 4 Å", "neighbours_(and_how_many_O_each_metal_has)": "Ga at 1.80 Å (4 O), Ga at 1.92 Å (5 O), In at 2.11 Å (5 O)", "from_the_defect_Å": 3.92, "in_the_perfect_film": "Ga at 1.83 Å (4 O), Ga at 1.98 Å (4 O), In at 2.16 Å (5 O), Zn at 2.39 Å (4 O)", "moved_from_there_Å": 0.27, "in_the_perfect_film_in_r²SCAN": {"C_Q_MHz": -3.74, "η": 0.52}, "C_Q_MHz": {"r²SCAN": 4.83, "LAK": 4.51, "HSE06": 5.03}, "η": {"r²SCAN": 0.93, "LAK": 0.97, "HSE06": 0.91}}, {"nucleus": "¹¹⁵In of atom 9", "is": "the nearest metal to an H on metal", "neighbours": "O at 2.13, 2.13, 2.14 and 2.14 Å; H at 1.83 Å; nearest metal Zn at 3.16 Å", "from_the_defect_Å": 1.83, "in_the_perfect_film": "O at 2.03, 2.05, 2.08 and 2.08 Å; nearest metal Zn at 3.25 Å", "moved_from_there_Å": 0.3, "in_the_perfect_film_in_r²SCAN": {"C_Q_MHz": 127, "η": 0.4}, "C_Q_MHz": {"r²SCAN": -211, "LAK": -212, "HSE06": -224}, "η": {"r²SCAN": 0.82, "LAK": 0.81, "HSE06": 0.81}}], "other_atoms_within_4_Å": {"columns": "the atom (and its neighbours), its distance from the defect in Å, C_Q in MHz in the perfect film in r²SCAN, the same here in r²SCAN, LAK and HSE06, and η here in r²SCAN", "rows": ["Zn 71 (4 O and 1 H, was 4 O) 2.11 -23.9 -30.6 -31.0 -31.6 0.59", "O 131 (In3Zn) 2.58 -2.33 2.29 2.19 2.40 0.88", "O 125 (In2Zn2) 2.59 -1.54 -1.61 -1.57 -1.62 0.60", "In 28 (5 O) 2.62 -143 156 153 162 0.61", "O 114 (In3Zn) 2.65 2.95 2.06 1.91 2.21 0.57", "O 111 (In3Ga, was In3) 2.66 4.47 -1.32 -1.29 -1.39 0.62", "O 159 (In2GaZn) 2.68 -2.56 2.81 2.66 2.96 0.76", "Zn 61 (4 O) 2.77 24.7 17.8 18.2 18.2 0.36", "O 91 (InZn3) 2.83 1.89 -1.61 -1.58 -1.60 0.53", "O 137 (In2Zn) 3.02 5.05 5.33 4.91 5.59 0.18", "In 15 (6 O) 3.05 -164 -163 -160 -172 0.70", "O 140 (InGa2) 3.12 5.34 5.01 4.65 5.24 0.42", "Ga 51 (5 O) 3.35 23.0 23.3 23.6 24.1 0.61", "In 11 (6 O) 3.70 -194 -180 -179 -191 0.49", "Zn 66 (4 O) 3.76 -20.4 -18.6 -18.8 -19.5 0.83", "O 145 (In3Zn) 3.84 -1.86 -2.00 -1.88 -2.12 0.38", "In 5 (6 O) 3.95 146 156 155 163 0.68", "O 127 (In2Zn) 3.97 6.16 5.34 5.00 5.58 0.15"]}, "run_times": ["r²SCAN ground state, with core levels and field gradients, in VASP, 2 runs (174 to 175 atoms): 455 to 475 s each on 16 vCPUs (AMD EPYC, Intel Xeon).", "LAK ground state, with core levels and field gradients, in VASP (175 atoms): 1,071 s on 16 vCPUs (Intel Xeon).", "HSE06 ground state, with core levels and field gradients, in VASP (175 atoms): 2,776 s on 16 vCPUs (Intel Xeon)."]}